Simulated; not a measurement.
{"property": "migration barrier of a dopant or an impurity", "host": "GeO2", "host_structure": "rutile", "guest": "Si", "defect": "interstitial Si", "charge": 2, "unpaired_electrons": 0, "choice_of_charge": "A rough first look in r²SCAN tried the charges +4, +2 and 0, and set aside 0, for which it had no lowest form that held its carriers. This one was taken as the lowest of the rest over part of the gap. It needn't be the stable one at a given Fermi level.", "definition": "The highest point of the lowest path that was found on which the guest can travel without end in at least one direction, counted from the defect's lowest form (a form is a relaxed local minimum), at a fixed charge and spin. As for diffusion in equilibrium, the path needn't pass through that form, though a guest that starts there has to get out of it first. The guest may take a host atom's site while that atom stays beside it (within 3.3 Å for the lowest form, unless the path has a lower one, and about 4.7 Å on the way, or 0.3 Å more in the larger cell). It leaves out the energy to form the defect, and any trapping at others.", "method": "Plane-wave PAW DFT in our DFT code, on the host's r²SCAN lattice, with the supercell fixed and all atoms free. Forms were relaxed from many starts and joined by climbing-image elastic bands, in r²SCAN at 420 eV, in 96 sites with one mean-value k-point. The search then went on from its low forms and hops in 288 sites with one mean-value k-point. In all it took 152 relaxations and 120 bands in r²SCAN. r²SCAN's barrier is from single points on the deciding structures, at 520 eV with 2×2×2 k-points. HSE06's adds to each of those the change from r²SCAN to HSE06 in the 96-site cell, where both relaxed the forms and the bands. HSE06 had no search of its own. The barrier has no spin polarisation. Single points at 420 eV, with the searches' k-points, then tested the lowest form and the highest saddle against r²SCAN's triplet and, if that lay under 2.5 eV above, against a start with opposite spins. Warnings about magnetism can come from those. A charged cell has a uniform background, and no correction, which would nearly cancel in a barrier. There is no zero-point, thermal, spin–orbit or added dispersion term.", "known_errors": "Against measured barriers of interstitials, r²SCAN missed 13 in covalent semiconductors, mostly silicon, by 0.11 eV on average (at worst 0.75 too low); 5 of H, Li and He in TiO₂, SnO₂ and In₂O₃ by 0.42 eV on average (at worst 1.15 too low); and 10 loosely measured ones, most in nitrides, by 0.43 eV on average (at worst 1.15 too low). HSE06 did about as well. None was of a halogen or in HfO₂, ZrO₂ or Al₂O₃, and a measured barrier can include trapping or be along a harder direction. The search can miss a lower form or path. A second one, with other random starts and twice the effort, moved 3 of 97 barriers by over 0.1 eV. VASP, on the same structures, came within 0.02 eV of 18 r²SCAN barriers of closed-shell defects in hosts with a gap, on average, and 0.11 at worst.", "doubts": ["Some of these results are doubtful; see the notes after them."], "migration_barrier_eV": {"r2SCAN": 1.77, "HSE06": 1.85}, "r2SCAN_barrier_is_for_travel": "along [0 0 1]", "directions": {"about": "These are r²SCAN's as relaxed, and those by extent count from form A. Directions and planes are in the conventional cell, and stand for their equivalents, which together may span more dimensions than one path does. All but the lowest had a lighter search, and so are upper bounds.", "r2SCAN_barriers_by_extent_of_travel_eV": {"along [0 0 1]": 1.73, "in all three dimensions": 1.92}, "if_it_never_rests_on_a_host_site": {"r2SCAN_barrier_eV": 1.73, "from_a_form_whose_r2SCAN_energy_is_eV": 0.0, "which_is": "Si between the sites. Nearest to the guest are 4 O at 1.66 to 1.84 Å."}}, "path": {"about": "Structures and energies here are r²SCAN's as relaxed, before the final single points, and energies count from form A. A letter stands for all of a form's copies by symmetry, and a hop may be taken either way. Up to five of the lowest forms are listed, with those on the path. Other atoms than those named may lie well off their sites.", "forms": {"A": {"r2SCAN_energy_eV": 0.0, "is": "Si on a site of Ge, with a displaced Ge atom 3.1 Å from it. Nearest to the guest are 6 O at 1.73 to 1.87 Å."}, "B": {"r2SCAN_energy_eV": 0.0, "is": "Si between the sites. Nearest to the guest are 4 O at 1.66 to 1.84 Å."}, "C": {"r2SCAN_energy_eV": 0.0, "is": "Si on a site of Ge, with a displaced Ge atom 2.8 Å from it. Nearest to the guest are 6 O at 1.74 to 1.94 Å."}, "D": {"r2SCAN_energy_eV": 0.03, "is": "Si on a site of Ge, with a displaced Ge atom 3.1 Å from it. Nearest to the guest are 6 O at 1.77 to 1.88 Å."}, "E": {"r2SCAN_energy_eV": 0.98, "is": "Si between the sites, with a displaced Ge atom 3.2 Å from it. Nearest to the guest are 4 O at 1.61 to 1.69 Å."}, "F": {"r2SCAN_energy_eV": 1.23, "is": "Si between the sites. Nearest to the guest are 6 O at 1.68 to 1.84 Å."}}, "hops": [{"hop": 1, "between": ["B", "F"], "largest_moves": "Si by 1.0 Å", "r2SCAN_energies_along_it_eV": [0.0, 0.14, 0.81, 1.63, 1.23]}, {"hop": 2, "between": ["F", "F"], "largest_moves": "Si by 1.4 Å", "r2SCAN_energies_along_it_eV": [1.23, 1.57, 1.73, 1.66, 1.23], "is_the_highest": true}], "a_sequence_of_hops_that_repeats": [1, 2, 1], "at_the_highest_saddle": "Nearest to the guest are 4 O at 1.64 Å.", "r2SCAN_top_of_the_lowest_path_found_that_passes_through_A_as_relaxed_eV": 2.25, "in_HSE06": "Its value is from another path than this one, which comes close in r²SCAN."}, "r2SCAN_as_relaxed_by_sites_in_the_supercell_eV": {"96": 1.95, "288": 1.73, "96, for the larger cell's form and saddle": 1.93}, "structures": {"about": "The cells are the host's r²SCAN ones. The atoms are those within 4.5 Å of the guest, in Å from it, as r²SCAN relaxed them. The saddle needn't lie beside the lowest form.", "space_group": "P4_2/mnm (136)", "conventional_cell_ang": [[4.41, 0.0, 0.0], [0.0, 4.41, 0.0], [0.0, 0.0, 2.87]], "supercell_ang": [[8.821, 8.821, 8.609], [8.821, -8.821, -8.609], [-8.821, 8.821, -8.609]], "lowest_form": ["Si 0.00 0.00 0.00", "O 0.77 -0.76 1.34", "O -0.73 0.81 -1.38", "O 0.82 -0.82 -1.39", "O -1.37 -1.22 -0.03", "O -0.90 0.92 1.31", "O 1.25 1.38 -0.02", "Ge -0.09 0.11 2.80", "Ge 0.01 -0.02 -2.90", "Ge -1.18 2.53 -1.46", "O 1.30 -3.00 -0.03", "O 3.02 -1.27 -0.03", "Ge 2.14 -2.12 1.40", "Ge 2.16 -2.14 -1.46", "Ge -2.25 -2.12 1.40", "O -1.42 -1.24 2.83", "Ge -2.25 -2.11 -1.46", "O 1.26 1.46 2.82", "Ge 2.12 2.30 1.40", "Ge 2.17 2.21 -1.46", "O -1.41 -1.25 -2.90", "O 1.27 1.43 -2.90", "O -1.32 3.27 0.18", "Ge -2.28 2.30 1.46", "O -3.28 1.37 0.19", "O 0.55 3.50 -1.46", "O -0.92 -3.46 1.39", "O -0.91 -3.45 -1.47", "O 3.48 0.97 1.39", "O 3.50 0.93 -1.47", "O -3.62 -0.73 -1.47", "O -3.65 -0.82 1.45", "O 0.83 3.72 1.42", "Ge -3.37 2.06 -1.47", "O 1.26 -2.94 2.83", "O 2.96 -1.22 2.82", "O -3.12 -2.94 -0.04", "O 2.92 3.17 -0.06", "Ge -0.06 -4.32 -0.03", "O 1.28 -2.97 -2.90", "O 2.99 -1.25 -2.90", "Ge 4.35 0.08 -0.03", "O 0.76 -0.73 4.25", "O -0.94 0.97 4.25", "O -3.13 1.44 2.85", "O -1.42 3.16 2.85", "O 0.80 -0.78 -4.35"], "highest_saddle": ["Si 0.00 0.00 0.00", "O 0.82 1.27 -0.63", "O -0.82 -1.27 -0.63", "O 1.24 -0.80 0.73", "O -1.24 0.80 0.73", "O 1.38 -0.83 -2.02", "O -1.38 0.83 -2.02", "Ge 2.56 -0.02 -0.74", "Ge -2.56 0.02 -0.74", "Ge 0.02 2.55 0.86", "Ge -0.02 -2.55 0.86", "O 0.85 1.40 2.16", "O -0.85 -1.40 2.16", "Ge 0.05 -2.29 -2.14", "Ge -0.05 2.29 -2.14", "Ge 2.27 0.06 2.26", "Ge -2.27 -0.06 2.26", "O 0.86 -3.08 -0.64", "O -0.86 3.08 -0.64", "O 3.08 0.86 0.77", "O -3.08 -0.86 0.77", "O 0.82 1.34 -3.50", "O -0.82 -1.34 -3.50", "O -3.11 -0.90 -2.15", "O 3.11 0.90 -2.15", "O 3.61 -1.42 -0.65", "O -3.61 1.42 -0.65", "O 1.34 -0.82 3.62", "O -1.34 0.82 3.62", "O -0.91 3.10 2.27", "O 0.91 -3.10 2.27", "O 1.42 3.62 0.77", "O -1.42 -3.62 0.77", "Ge 2.19 0.00 -3.55", "Ge -2.19 0.00 -3.55", "Ge 0.00 2.19 3.67", "Ge 0.00 -2.19 3.67", "O 1.35 3.53 -2.06", "O -1.35 -3.53 -2.06", "O 3.52 -1.35 2.18", "O -3.52 1.35 2.18"]}, "notes_on_the_results": {"doubts": ["At the lowest form or the saddle a carrier is only weakly bound, and spreads over much of the supercell."]}, "warnings_in_any_run_including_those_set_aside": {"cutoff_below_recommended": "The cutoff of 420 eV is below the recommended 500 eV.", "lost_moment": "An atom or the cell lost its initial magnetic moment.", "neb_end_point": "The last end point is at least 0.477 eV higher than another geometry on the same side of the energy maximum, so the barrier from this end point is underestimated.", "gap_may_close": "The band gap may be spurious or overestimated because this calculation uses exact exchange with too few k-points."}, "run_times": ["a first look at one charge, with several r²SCAN relaxations side by side, in our DFT code (97 atoms): 237 s on 16 vCPUs (AMD EPYC).", "a stretch of the search, which is many r²SCAN relaxations and elastic bands, in our DFT code, 5 runs (97 to 289 atoms): 1,514 to 7,000 s each on 16 vCPUs (AMD EPYC).", "r²SCAN single point, in our DFT code, 2 runs (97 atoms): 18 to 19 s each on 16 vCPUs (AMD EPYC).", "r²SCAN single point, at the higher cutoff and on the finer mesh, in our DFT code, 4 runs (289 atoms): 311 to 355 s each on 16 vCPUs (AMD EPYC).", "relaxations in r²SCAN and then in HSE06, in our DFT code, 2 runs (97 atoms): 82 to 109 s each on 16 vCPUs (AMD EPYC).", "elastic bands in r²SCAN and then in HSE06, with their ends' relaxations, in our DFT code, 2 runs (97 atoms): 321 to 368 s each on 16 vCPUs (AMD EPYC).", "HSE06 single point, in our DFT code (97 atoms): 62 s on 16 vCPUs (AMD EPYC).", "r²SCAN single points that test a closed shell against spin-polarised states, in our DFT code, 2 runs (97 to 289 atoms): 56 to 676 s each on 16 vCPUs (AMD EPYC).", "r²SCAN and HSE06 single points that test a closed shell against spin-polarised states, in our DFT code (97 atoms): 218 s on 16 vCPUs (AMD EPYC)."]}